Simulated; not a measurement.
{"formula": "ZnO", "space_group": "P6_3mc", "property": "point defect", "of": {"defect": "Hf on Zn's site"}, "method": {"name": "r²SCAN supercell at one k-point, searched from several starting structures in PBEsol, relaxed in VASP, given its energies by single points in our DFT code, corrected for its size, and set against HSE06's band edges, with VASP's changes of energy in a larger supercell of 140 atoms", "program": "VASP 6.6.1 for the supercells' structures, with our DFT code for their energies, our DFT code for the band edges and the permittivity, and pydefect 0.10.1 for the correction", "known_error": "Twenty-nine levels of Ti to Cu, nearly all in tetrahedral semiconductors, were 0.2 eV from measured ones on average, but both in gaps of over 3.5 eV were 0.8 too high; formation energies were 0.5 eV off for Schottky and Frenkel pairs, nearly all in halides, and a like calculation of neutral oxygen vacancies was 0.8 eV off; those tests had no larger supercell and no 4d or 5d guest. All those tests but the oxygen vacancies' had VASP's energies for the supercells, and not our DFT code's. The cells weren't relaxed again in our DFT code, which would usually change the energies only slightly."}, "notes": ["Charges from +2 to 0 were calculated, in a supercell of 72 atoms whose images lie 9.7 Å apart. There, at one mean-value k-point, away from Γ, VASP relaxed ten defect structures with PBEsol, and then, with r²SCAN, the best at each charge that the defect held. A relaxation stops, often at its first step in the second functional, once it is predicted to gain under 4 meV more in the first or 8 meV in the second, and that gain is counted. One that runs out of steps may have up to 50 meV left. The size correction (after Kumagai and Oba) uses a static permittivity of 8.8 to 9.7 by axis.", "Each charge's spin was chosen at a k-point that splits degenerate levels, and in PBEsol unless another came close there, so a higher one may be the true one. Only the nearest neighbours are listed, so longer bonds may be left out. HSE06 often makes so wide a gap too narrow, by a few tenths of an eV or, in the widest, by over 2 eV, so levels may lie further from one edge or both than is given, and one just inside the true gap may be missed. The edges' error also passes into the formation energies of charged states, and of those with a shallow or localised carrier.", "Spin–orbit coupling is left out, though it is strong in the 5d shell of Hf, so any level or spin that involves that shell is less sure.", "The remaining notes are on the crystal's structure and ground state.", "The gap of an oxide of Zn, Cd, In or tetravalent Sn in r²SCAN is often half the real one."], "caution": "Some of these results are doubtful; see the notes after them.", "structure": {"cell": {"a": 3.235, "c": 5.212}, "sites": [["Zn", "2b", "1/3", "2/3", 0], ["O", "2b", "1/3", "2/3", 0.3795]], "relaxed_in": "r²SCAN", "starting_structure": "a measured one from the Crystallography Open Database"}, "values": {"host_band_gap_eV": 2.53, "stable_charges": [2, 1, 0], "further_charges_may_be_stable": true, "transition_levels": [{"charges": "+2/+1", "above_valence_band_eV": 2.4, "below_conduction_band_eV": 0.13, "kind": "shallow donor"}, {"charges": "+1/0", "above_valence_band_eV": 2.49, "below_conduction_band_eV": 0.03, "kind": "shallow donor"}], "formation_energy_with_fermi_level_at_valence_band_top_eV": {"+2": -3.26, "+1": -0.86, "0": 1.64}, "formation_energy_with_fermi_level_in_mid_gap_eV": -0.73, "growth_for_these_energies": {"favours_the_defect": "most", "chemical_potentials_from_elements_at_0_K_eV": {"Hf": -4.86, "Zn": 0.0}, "in_equilibrium_with": ["elemental Zn", "solid HfO₂ from the Materials Project"]}}, "ground_state": {"method": "r²SCAN", "program": "our DFT code", "energy_above_hull_meV_per_atom": 0, "magnetic_order": "none"}, "notes_on_the_results": {"notes": ["Aligned by the mean electrostatic potential, HSE06's valence-band top lies 0.92 eV below r²SCAN's, and its conduction-band bottom 0.38 eV above r²SCAN's, whose gap is 1.23 eV with the supercell's settings. Unless it is said below, a deep level stays put while those edges move, so its depth changes by that edge's shift.", "The formation energies and levels are from single points in our DFT code with r²SCAN, at the same k-point, on the structures that VASP relaxed: the perfect cell's and the defect's at a charge of +2. The elements' energies are our DFT code's too, as the chemical potentials are. The structures, the spins, the orbitals that decide which states count, the band masses and the changes in the larger supercell are VASP's. So are r²SCAN's own gap and band edges above.", "With r²SCAN, VASP also relaxed the states that are stable or nearly so in a larger supercell, of 140 atoms whose images lie 12.4 Å apart, and corrected them likewise. That changed their energies by −0.06 eV at +2. The results include those changes, while the structures and any other state's energy are the first cell's. Counting from the valence-band top, the first cell alone gave (+2/+1) shallow, about 0.13 eV from the conduction-band bottom by a hydrogen-like model; (+1/0) shallow, about 0.034 eV from the conduction-band bottom by a hydrogen-like model.", "The level (+2/+1) is shallow: no deeper state of its electron was found by a search that began in PBEsol, and a hydrogen-like model with a calculated band mass of 0.2 free-electron masses binds it by roughly 0.13 eV. The level (+1/0) is shallow: no deeper state of its electron was found by a search that began in PBEsol, and a hydrogen-like model with a calculated band mass of 0.2 free-electron masses binds it by roughly 0.034 eV.", "At a charge of +2, it has 4 O at 1.96 Å, where Zn had 4 O at 1.97 Å.", "Where Hf has a partly filled d or f shell, its levels are less sure, since r²SCAN misplaces such a shell. No run was made at a negative charge, since the search stops where PBEsol shows no level of the defect's own for more electrons, so such a state isn't ruled out.", "O₂ is taken as no richer than at 1000 K and 1 bar, and all else is at 0 K. With the Fermi level less than 1.63 eV above the valence-band top its energy is below zero, so it would form until it had pushed the Fermi level back.", "The functionals r²SCAN and HSE06 agree that this defect can turn positive (a donor level), and that it is stable at a charge of +2, +1 and 0. A level counts here however deep it is, and needn't dope the crystal. Further charges may be stable in each. Of the levels that can be compared, (+2/+1) differs most: r²SCAN and HSE06 make it shallow by the same hydrogen-like model, and differ by under 1% of the gap. These results aren't independent: the hybrid starts from r²SCAN's structures and spins and tries no other charge, and r²SCAN takes HSE06's band edges. The defect wasn't calculated in DD-RSH-CAM. The programs differ too, since r²SCAN's energies are our DFT code's and a hybrid's are VASP's, which can account for part of any disagreement."]}, "run_times": {"this_property": ["Our DFT code, r²SCAN single point, 3 runs: from 4 s (4 atoms, 245 k-points) to 25 s (72 atoms, 1 k-point, charged cell) on 4 vCPUs (Intel Xeon), summing to 45 s.", "Our DFT code, HSE06 single point with band energies (4 atoms, 405 k-points, bands at 1 k-point): 16 s on 16 vCPUs (AMD EPYC).", "Our DFT code, r²SCAN single point with band energies (4 atoms, 486 k-points, bands at 4 k-points): 6 s on 4 vCPUs (Intel Xeon Platinum 8488C).", "Our DFT code, r²SCAN DFPT Γ-point phonons, permittivity and Born charges with their ground state (4 atoms, 600 k-points, further k-points of its own for the field's response): 44 s on 4 vCPUs (Intel Xeon).", "pydefect, finite-size charge corrections, 7 runs: 2 to 3 s each on 4 vCPUs (AMD EPYC), summing to 15 s.", "Its runs, timed or not, include those on the perfect crystal, and any on an element, but not those behind its hull of competing phases."]}}